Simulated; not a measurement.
{"formula": "Y2Ag2TeSe3", "space_group": "Cm", "property": "band gap under pressure", "method": {"name": "r²SCAN+rVV10, from cells of slightly less and more volume with the shape and atoms relaxed, at 0 K", "program": "dft", "known_error": "In our tests of r²SCAN on nine mostly stiff crystals without moments, the gap's dE/d ln V was on average 1.0 eV from the measured one and its dE/dP 7 meV per GPa, though a soft crystal's error per GPa can be many times that."}, "notes": ["The slopes leave out spin–orbit coupling, which can change them.", "The remaining notes are on the crystal's structure and ground state.", "r²SCAN+rVV10 puts Cu's and Ag's filled d levels too high, so such a compound's gap is typically 0.6 to 1.1 eV too narrow, and can close."], "caution": "Some of these results are doubtful; see the notes after them.", "structure": {"cell": {"a": 9.904, "b": 9.467, "c": 4.334, "beta": 90.99}, "sites": [["Ag", "4b", 0, 0.2491, 0], ["Y", "2a", 0.2572, 0, 0.236], ["Y", "2a", 0.7337, 0, 0.8144], ["Te", "2a", 0.9522, 0, 0.3224], ["Se", "2a", 0.5438, 0, 0.2957], ["Se", "4b", 0.2483, 0.2007, 0.7461]], "relaxed_in": "r²SCAN+rVV10", "starting_structure": "a calculated one from the Open Quantum Materials Database"}, "values": {"gap_slope_with_pressure_meV_per_GPa": -16.4, "gap_slope_with_log_volume_eV": 0.94, "least_direct_gap_slope_with_log_volume_eV": 0.94, "hydrostatic_bulk_modulus_GPa": 57.5}, "ground_state": {"method": "r²SCAN+rVV10", "program": "dft", "energy_above_hull_meV_per_atom": 65, "band_gap_eV": 1.08, "band_gap_with_spin_orbit_eV": 1.05, "magnetic_order": "none"}, "notes_on_the_results": {"notes": ["With 2% less and more volume (steps of 0.02 in ln V), and the shape and atoms relaxed, the pressure changes by +1.19 and −1.11 GPa, which is a bulk modulus of 57.5 GPa. Each 1% of volume changes a by 0.30%, b by 0.31% and c by 0.39%, and the angles too.", "The r²SCAN+rVV10 gap changes by −21 meV when squeezed and by +17 meV when stretched, so dE/d ln V is 0.94 eV and dE/dP is −16.4 meV per GPa.", "The gap stays direct, so the least direct gap has nearly the same slope.", "A slope of under 1 eV in the volume is within the method's error, so even its sign is unsure."]}, "run_times": {"this_property": ["r²SCAN+rVV10 relaxation in a fixed cell, 7 runs (8 atoms, 192 k-points): from 12 s (1 step) to 25 s (5 steps) on 16 vCPUs (AMD EPYC), summing to 2.1 min.", "r²SCAN+rVV10 single point with band energies, 3 runs (8 atoms, 48 k-points, bands at 60 k-points): 26 to 27 s each on 4 vCPUs (AMD EPYC), summing to 80 s.", "Together these used 38 vCPU-minutes."]}}